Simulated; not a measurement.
{"formula": "KNaSe3", "space_group": "Cmc2_1", "property": "orbital make-up of the electronic states", "method": {"name": "r²SCAN+rVV10, with Löwdin's projections of the states", "program": "our DFT code", "known_error": "In our tests on 61 crystals, our DFT code and VASP agreed within 0.05 eV on a centre and 1 point on a share nine times in ten, but another choice of orbitals often changes a share by 10 to 60% of itself, and typically moves a centre by 0.1 eV, or by 0.3 for an early metal's d and 0.7 for a metal's p."}, "notes": ["Our DFT code projects the states on free atoms' orbitals, made orthogonal by Löwdin's method, and our own script averages over energy, so counts and shares are approximate.", "A shell's centre is the mean energy of the middle 80% of its filled states, over all its element's atoms, and its marks are the means around their 10% and 90% points. Its count includes its share of the bonds, so a formally empty shell has one too.", "Energies are from the valence-band top, and states are counted down to −17 eV. A shell may have gaps between its marks, so its centre is a mean and needn't be a level. Weight in a distant band can pull a mark far out, and the centre too.", "The shares of the highest filled and the lowest empty state are means over any states that are degenerate with them. Those within 0.3 eV can differ, since a flatter band nearby can outweigh that state.", "The rest of the states lies in shells that aren't named, such as most elements' outer s, or in no orbital, as between the atoms. Most metals' empty p shells aren't projected on, so their neighbours' counts and shares take in part of that weight.", "These states are calculated without spin–orbit coupling, which would split Se 4p."], "caution": "The crystal's structure or ground state is in some doubt; see the notes after the results.", "values": {"filled_shells": {"K 3p": {"electrons_per_atom": 6.0, "centre_eV": -13.51, "lower_mark_eV": -13.6, "upper_mark_eV": -13.3}, "Se 4p": {"electrons_per_atom": 4.5, "centre_eV": -2.34, "lower_mark_eV": -5.6, "upper_mark_eV": -0.4}}, "shares_within_0.3_eV_of_the_valence_band_top_percent": {"Se 4p": 96, "the rest": 4}, "shares_within_0.3_eV_of_the_conduction_band_bottom_percent": {"Se 4p": 81, "the rest": 19}, "shares_of_the_highest_filled_state_percent": {"Se 4p": 97, "the rest": 3}, "shares_of_the_lowest_empty_state_percent": {"Se 4p": 81, "the rest": 19}}, "structure": {"cell": {"a": 7.593, "b": 9.609, "c": 7.421}, "sites": [["K", "4a", 0, 0.0769, 0], ["Na", "4a", 0, 0.3975, 0.2177], ["Se", "4a", 0, 0.2962, 0.6442], ["Se", "8b", 0.2422, 0.3368, 0.8442]], "relaxed_in": "r²SCAN+rVV10", "starting_structure": "a calculated one, made by putting other elements into a structure from the Materials Project or the Crystallography Open Database and relaxing it with the learned potential PET-OMat"}, "ground_state": {"method": "r²SCAN+rVV10", "program": "our DFT code", "energy_above_hull_meV_per_atom": 21, "magnetic_order": "none"}, "notes_on_the_results": {"notes": ["The highest energy at which K 3p holds most of the states is −13.40 eV, and the next band begins 0.90 eV above that.", "The remaining notes are on the crystal's structure and ground state.", "The crystal's relaxation moved far from the starting structure.", "At its size, the gap in r²SCAN+rVV10 is typically 20 to 40% too narrow, by our tests, and can be under half the real one."]}, "run_times": {"this_property": ["Our DFT code, r²SCAN+rVV10 single point with density of states (10 atoms, 100 k-points, 800-point k-mesh for the density of states): 48 s on 16 vCPUs (Intel Xeon)."]}}